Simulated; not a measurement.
{"formula": "Sc3IrGa5", "space_group": "P-62m", "property": "Mössbauer parameters", "of": {"nucleus": "193Ir"}, "method": {"name": "r²SCAN", "program": "dft", "known_error": "These runs use's own PAW data, which differ from the ground state's."}, "notes": ["Spin–orbit coupling is left out, which can move the gradients at and beside Ir. In our tests it moved some heavy elements' by next to nothing, and Bi's in Bi₂Se₃ by over half."], "structure": {"cell": {"a": 6.633, "c": 4.1}, "sites": [["Sc", "3f", 0.416, 0, 0], ["Ir", "1a", 0, 0, 0], ["Ga", "2d", "1/3", "2/3", 0.5], ["Ga", "3g", 0.7574, 0, 0.5]], "relaxed_in": "r²SCAN", "starting_structure": "a guess, made by putting other elements into another crystal's structure, and relaxing or resizing it with learned potentials"}, "values": {"sites": {"Ir": {"isomer_shift_mm_per_s": 0.5, "quadrupole_splitting_mm_per_s": -0.64, "Vzz_1e21_V_per_m2": -4.12, "asymmetry": 0, "Vzz_axis": "along c"}}}, "ground_state": {"method": "r²SCAN", "program": "dft", "energy_above_hull_meV_per_atom": 0, "magnetic_order": "none"}, "notes_on_the_results": {"notes": ["The parameters are for atoms at rest. Velocities are for the γ ray of 73 keV. The splitting has the sign of eQVzz, for the ground level's tabulated quadrupole moment Q of +751 mb (Stone, IAEA, INDC(NDS)-0833, 2021).", "By Löwdin's projections in the DFT code, Ir's d orbitals hold 8.10 electrons, and dxy + dx²−y² − (dxz + dyz)/2 − dz² is +0.10, with z along the axis of Vzz. These counts move charge from anions to cations, so they compare only between sites with like neighbours, and to about 0.03 electron. A positive imbalance makes Vzz more positive, but uneven p orbitals, which aren't counted, often outweigh it.", "The isomer shift is against Ir metal, from the density at the nucleus by a straight line that is fitted to the measured shifts of 7 sites. So few sites make the known error itself unsure, and five of them are complex ions, which we calculated in salts of our own choice."]}, "run_times": {"this_property": ["r²SCAN single point with electric field gradients (9 atoms, 2,940 k-points): 71 s on 4 vCPUs (Intel Xeon).", "r²SCAN single point with electric field gradients on a coarser k-mesh as a check (9 atoms, 1,600 k-points): 57 s on 4 vCPUs (Intel Xeon).", "r²SCAN single point (9 atoms, 768 k-points): 27 s on 4 vCPUs (Intel Xeon).", "Together these used 10 vCPU-minutes."]}}